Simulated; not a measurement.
{"formula": "Ba2CaSbO6", "space_group": "R-3", "property": "Mössbauer parameters", "of": {"nucleus": "121Sb"}, "method": {"name": "r²SCAN", "program": "dft", "known_error": "In our tests its isomer shifts missed 16 measured ones by 0.5 mm/s on average, and its quadrupole couplings missed 83 measured ones of various elements, three of them Sb's, by 10% in the median."}, "notes": ["The parameters are for atoms at rest. Velocities are for the γ ray of 37.13 keV. The coupling is eQVzz, for the ground level's tabulated quadrupole moment Q of −543 mb (Stone, IAEA, INDC(NDS)-0833, 2021).", "The hyperfine field rests on the calculated magnetic order, leaves out its orbital and dipolar parts, and isn't given as a value. At Sb in Pd₂MnSb it was 15% too large (Phys. Rev. C 13, OSTI 7362589).", "The isomer shift is against InSb, from the density at the nucleus by a straight line that is fitted to the measured shifts of 16 sites. In our tests that line put InSb itself at +0.47 mm/s, and not at zero. How well it ranks similar crystals hasn't been tested.", "Spin–orbit coupling is left out, which can move the gradients at and beside Sb. In our tests it moved some heavy elements' by next to nothing, and Bi's in Bi₂Se₃ by over half.", "The gradients are those of the magnetic state, whose order, uneven filling of the orbitals or slight distortion can give a site a gradient or an asymmetry that the structure's symmetry forbids.", "The remaining notes are on the crystal's structure and ground state.", "r²SCAN can give a metal moments that are too large, or that the real one lacks, and can choose the wrong order."], "caution": "The crystal's structure or ground state is in some doubt; see the notes after the results.", "structure": {"cell": {"a": 6.007, "c": 14.691}, "sites": [["Ba", "6c", 0, 0, 0.25], ["Ca", "3a", 0, 0, 0], ["Sb", "3b", 0, 0, 0.5], ["O", "18f", 0.0231, 0.4976, 0.2443]], "relaxed_in": "r²SCAN", "starting_structure": "a calculated one from the Open Quantum Materials Database"}, "values": {"sites": {"Sb": {"isomer_shift_mm_per_s": 8.49, "quadrupole_coupling_mm_per_s": -0.02, "Vzz_1e21_V_per_m2": 0.057, "asymmetry": 0, "Vzz_axis": "along c", "contact_hyperfine_field_T": null}}}, "ground_state": {"method": "r²SCAN", "program": "dft", "energy_above_hull_meV_per_atom": 31, "magnetic_order": "ferromagnetic"}, "notes_on_the_results": {"notes": ["At Sb the calculation gives a contact hyperfine field of −9.7 T, counted as positive along the crystal's net spin moment.", "By Löwdin's projections, Sb's valence shell holds 0.94 s and 1.80 p electrons, of which the p orbital along the axis of Vzz holds 0.60 electrons, and the two across it 0.60 each on average. These counts move charge from anions to cations, so they compare only between sites with like neighbours, and to about 0.03 electron. In our tests an imbalance of under 0.2 electron followed the gradient poorly. In a few test crystals an s electron was worth about −19 mm/s of shift, and a p electron +1.", "The remaining notes are on the crystal's structure and ground state.", "The crystal's carriers and moments are those of holes in its anions' p bands. A functional without exact exchange spreads such holes too far, and so can a hybrid on the same symmetric structure. A real crystal would probably trap them, on single anions or in bonds between two, and not be a magnetic metal."]}, "run_times": {"this_property": ["r²SCAN single point with electric field gradients, 2 runs (10 atoms, spin-polarised): 35 s (11×11×11 k-mesh) and 65 s (14×14×14 k-mesh) on 16 vCPUs (Intel Xeon).", "r²SCAN single point (10 atoms, 8×8×8 k-mesh, spin-polarised): 35 s on 16 vCPUs (Intel Xeon).", "Together these used 36 vCPU-minutes."]}}